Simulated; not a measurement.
{"formula": "U3Ni3Sn4", "space_group": "I-43d", "property": "electric field gradients and quadrupole couplings", "method": {"name": "r²SCAN", "program": "our DFT code", "known_error": "In our tests on 74 crystals, none a known magnet or with a U, 83 quadrupole couplings lay typically 10% from the measured ones, but small ones can be far off, and in four salts with nearly degenerate d orbitals Fe's Mössbauer splittings were mostly 1.6 to 3 times too large."}, "notes": ["The gradients are for atoms at rest. Vzz is the tensor's principal value of largest size. A coupling is the size of eQVzz/h, for the isotope's tabulated quadrupole moment Q (Stone, IAEA, INDC(NDS)-0833, 2021).", "Spin–orbit coupling is left out, which can move the gradients at and beside U and Sn. In our tests it moved some heavy elements' by next to nothing, and Bi's in Bi₂Se₃ by over half.", "The gradient at Ni is less sure than the known error says. In our repeats of gradients over 0.3 × 10²¹ V/m² that passed our other checks, our DFT code's and VASP's sizes differed by over a quarter at 17 of 48 sites of Ni and 12 of 44 of Ir, against 4% of all others.", "The remaining notes are on the crystal's structure and ground state.", "A partly filled 5f shell has several states in r²SCAN, and a calculation can end in one that is up to 0.1 eV per atom above the lowest, with another gap and another ranking of the magnetic orders. In our tests, r²SCAN's volumes for metals with moments on uranium ran from 4% too small to 7% too large.", "DFT can miss strong correlation in the 5f bands of uranium, so the real states at the Fermi level may be quite different.", "r²SCAN can give a metal moments that are too large, or that the real one lacks, and can choose the wrong order."], "caution": "Some of these results are doubtful; see the notes after them.", "structure": {"cell": {"a": 9.439}, "sites": [["U", "12a", 0.375, 0, 0.25], ["Ni", "12b", 0.875, 0, 0.25], ["Sn", "16c", 0.08, 0.08, 0.08]], "relaxed_in": "r²SCAN", "starting_structure": "a measured one from the Crystallography Open Database"}, "values": {"sites": {"U": {"Vzz_1e21_V_per_m2": null}, "Ni": {"Vzz_1e21_V_per_m2": -1.1, "asymmetry": 0.84, "isotope": "61Ni", "quadrupole_coupling_size_MHz": 4.29, "highest_NQR_line_MHz": 2.39}, "Sn": {"Vzz_1e21_V_per_m2": 6.19, "asymmetry": 0.16}}}, "ground_state": {"method": "r²SCAN", "program": "our DFT code", "energy_above_hull_meV_per_atom": 0, "magnetic_order": "antiferromagnetic"}, "notes_on_the_results": {"notes": ["In 10²¹ V/m², Vzz comes out as +10.2 (asymmetry 0.30) at U. That isn't given as a value, since the f shell may be partly filled, and this calculation can't be relied on for which of its orbitals are filled.", "By Löwdin's projections, Ni's d orbitals hold 8.82 electrons, and dxy + dx²−y² − (dxz + dyz)/2 − dz² is −0.03, with z along the axis of Vzz. These counts move charge from anions to cations, so they compare only between sites with like neighbours, and to about 0.03 electron. A positive imbalance makes Vzz more positive, but uneven p orbitals, which aren't counted, often outweigh it.", "At Sn, a coarser mesh of k-points may change the gradient by up to a quarter, or by 0.04 × 10²¹ V/m² where it is small.", "The gradients are those of the magnetic state, whose order, uneven filling of the orbitals or slight distortion can give a site a gradient or an asymmetry that the structure's symmetry forbids. Where it makes a site's atoms differ, the largest is given. Vzz runs from ±0.95 to 1.10 at Ni, from +9.5 to +10.2 at U and from +4.77 to +6.19 at Sn. An NQR line leaves out the hyperfine field of that order, which would split it.", "Where the asymmetry is near 1, Vzz's sign and axis say little.", "The remaining notes are on the crystal's structure and ground state.", "The ground state's moments on uranium are the spins alone, without the orbital moments that spin–orbit coupling brings. The real moments on uranium, and their order, may be quite different, and in many such metals they vanish.", "In its magnetic order, a distortion strains the crystal by up to 0.4% and shifts atoms by up to 0.01 Å, which is averaged out in the structure that is given."]}, "run_times": {"this_property": ["Our DFT code, r²SCAN single point with electric field gradients, 2 runs (20 atoms, spin-polarised): 11 min (6×6×6 k-mesh) and 28 min (8×8×8 k-mesh) on 16 vCPUs (AMD EPYC).", "Our DFT code, r²SCAN single point (20 atoms, 6×6×6 k-mesh, spin-polarised): 9.5 min on 16 vCPUs (AMD EPYC).", "Together these used 13 vCPU-hours."]}}